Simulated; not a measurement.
{"property": "binding energies and charge levels of a defect pair", "host": "fluorite CaF₂", "formula": "CaF2", "space_group": "Fm-3m", "defect": "Na on a site of Ca next to an interstitial H", "symbol": "Na_Ca–H_i", "method": "The defects' values and the gaps are calculated by DFT, and not measured. The main ones are the hybrid HSE06's, with PBE0's and r²SCAN's beside them where those were obtained. The program is the DFT code, a plane-wave PAW code, at 420 eV, with one mean-value k-point in each supercell. In every functional the cell is held at r²SCAN's lattice, and the host's sites and the distances between them are r²SCAN's. At each charge r²SCAN relaxed many starts in the small cell (sites, bonds made or broken, spins and random moves), and the best of those in the main cell. HSE06 then relaxed the best few at the charges that might be stable, with further starts where a carrier might settle on one atom. PBE0, whose gap is wider, relaxed HSE06's lowest states again. Charged cells have Kumagai and Oba's correction (Phys. Rev. B 89, 195205), by our own code, with the static permittivity. Band edges are the perfect crystal's in the same functional, a hybrid's from a coarse mesh plus r²SCAN's change to a fine one, and they aren't shifted to the measured gap. As a check of the size, r²SCAN's lowest structures were relaxed again in the large cell. There is no spin–orbit coupling, dispersion term or vibrational energy. Each run's spin is collinear and fixed. Open shells with no net spin were tried only on dangling bonds in a covalent crystal, or where some moments had turned over by themselves. Holes on separate anions were mostly tried only with parallel spins, so their net spin is undecided.", "known_error": "Against 60 measured levels of pairs, most of them in Si and none a deep one in an oxide, this method's HSE06 missed by 0.09 eV on average and by at most 0.42, so close levels or spins may be in the wrong order, and 14 of the 60 came out metastable or at or beyond a band's edge. Against 18 measured binding energies HSE06 missed by 0.21 eV on average and by at most 0.74, nearly always binding too strongly. Other functionals' values weren't checked against measurements. Levels in wide-gap oxides and nitrides are probably less sure, since they move with the share of exact exchange. The large cell moved about 95% of r²SCAN's levels and bindings by 0.09 eV or less, though it tends to move a layered host's further. Searching 61 defects again, with three times the random moves, found a lower state in HSE06 for 5 of them, by 0.2 to 0.5 eV, and at 7 of 183 stable charges.", "definitions": "The two parts are nearest neighbours of their kinds of site, and an interstitial lies beside its partner or on an atom beside it. A binding energy is the separate parts' energy less the pair's, so it's positive where they attract. At a fixed charge the parts share it in the cheapest way that their counted states allow, which may leave a hole (h⁺) or an electron (e⁻) to the crystal. At a given Fermi level each has its own stable charge, and electrons come and go at that level. A neutral defect is the lowest of its neutral state and its charged ones with their carriers given to the crystal, at the band's edge or self-trapped. Each charge has the lowest sites, shape and spin that were found for it, so a level may join states on unlike sites. Levels are thermodynamic. Stable charges, structures and unlabelled values are HSE06's. A level at or just beyond an edge is of a localised state, and may lie inside the real gap, above all where HSE06's is too narrow. Another functional's values are for the same charges, from its own valence band, and may lie outside its own gap. They're left out where no such state was obtained in it, or its lowest isn't counted. A state isn't counted if a carrier has over 30% of its weight spread on the far half of the atoms, so shallow, hydrogen-like levels are missing, and such a donor or acceptor shows as charged across the gap. Nor is one in which the host breaks down at an extreme charge, by joining its anions with more holes than the parts bring or by further atoms leaving their sites, though most that have a milder charge's shape do count, as do most pairs with v_O at +2. Such states weren't searched in full. A state's energy is its cell's less the perfect cell's, with its electrons exchanged at the valence band's top and no reservoir for its atoms. Its nearest atoms are in Å from its middle. An atom's moment is the spin in its share of the cell, which can be a neighbour's dangling bond's. A small v is a vacancy.", "band_gap_eV": {"HSE06": 9.45, "PBE0": 10.22, "r2SCAN": 8.03}, "binding_energies": {"at_fixed_charge": [{"reaction": "Na_Ca(0) + H_i(+1) → Na_Ca–H_i(+1)", "binding_eV": {"HSE06": 0.63, "PBE0": 0.63}}, {"reaction": "Na_Ca(-1) + H_i(+1) → Na_Ca–H_i(0)", "binding_eV": {"HSE06": 1.07, "PBE0": 1.08, "r2SCAN": 1.08, "r2SCAN_in_the_large_cell": 1.08}}, {"reaction": "Na_Ca(-1) + H_i(-1) → Na_Ca–H_i(-2)", "binding_eV": {"HSE06": -0.34, "PBE0": -0.34, "r2SCAN": -0.37, "r2SCAN_in_the_large_cell": -0.39}}], "by_fermi_level_in_HSE06": [{"fermi_level": "the host's own trapped hole's", "reaction": "Na_Ca(+1) + H_i(+1) + e⁻ → Na_Ca–H_i(+1)", "binding_eV": {"HSE06": 0.35}}, {"fermi_level": "mid-gap", "reaction": "Na_Ca(-1) + H_i(+1) → Na_Ca–H_i(0)", "binding_eV": {"HSE06": 1.07}}, {"fermi_level": "the conduction band's bottom", "reaction": "Na_Ca(-1) + H_i(-1) → Na_Ca–H_i(-2)", "binding_eV": {"HSE06": -0.34}}], "between_neutral_defects_in_HSE06": {"binding_eV": {"HSE06": 6.26}, "with_their_carriers_in_the_crystal": []}}, "stable_charges_in_HSE06": [1, 0, -2], "charge_transition_levels": [{"transition": "(+1/0)", "above_valence_band_eV": {"HSE06": 0.76, "PBE0": 1.15}, "below_conduction_band_in_HSE06_eV": 8.69}, {"transition": "(0/-2)", "above_valence_band_eV": {"HSE06": 6.75, "PBE0": 7.14, "r2SCAN": 5.59, "r2SCAN_in_the_large_cell": 5.59}, "below_conduction_band_in_HSE06_eV": 2.7}], "levels_of_metastable_charges_between": [{"transition": "(0/-1)", "above_valence_band_eV": {"HSE06": 7.42, "r2SCAN": 6.09}, "below_conduction_band_in_HSE06_eV": 2.03}, {"transition": "(-1/-2)", "above_valence_band_eV": {"HSE06": 6.08, "r2SCAN": 5.08}, "below_conduction_band_in_HSE06_eV": 3.37}], "parts_alone": {"Na_Ca": {"stable_charges_in_HSE06": [1, 0, -1], "charge_transition_levels": [{"transition": "(+1/0)", "above_valence_band_eV": {"HSE06": 0.68, "PBE0": 1.07, "r2SCAN": -0.22, "r2SCAN_in_the_large_cell": -0.19}, "below_conduction_band_in_HSE06_eV": 8.77}, {"transition": "(0/-1)", "above_valence_band_eV": {"HSE06": 1.2, "PBE0": 1.6, "r2SCAN": 0.35, "r2SCAN_in_the_large_cell": 0.33}, "below_conduction_band_in_HSE06_eV": 8.25}]}, "H_i": {"stable_charges_in_HSE06": [1, -1], "charge_transition_levels": [{"transition": "(+1/-1)", "above_valence_band_eV": {"HSE06": 6.04, "PBE0": 6.43, "r2SCAN": 4.86, "r2SCAN_in_the_large_cell": 4.86}, "below_conduction_band_in_HSE06_eV": 3.41}], "levels_of_metastable_charges_between": [{"transition": "(+1/0)", "above_valence_band_eV": {"HSE06": 6.39, "PBE0": 6.77, "r2SCAN": 5.06, "r2SCAN_in_the_large_cell": 5.04}, "below_conduction_band_in_HSE06_eV": 3.06}, {"transition": "(0/-1)", "above_valence_band_eV": {"HSE06": 5.69, "PBE0": 6.09, "r2SCAN": 4.66, "r2SCAN_in_the_large_cell": 4.68}, "below_conduction_band_in_HSE06_eV": 3.76}]}}, "states": [{"method": "HSE06", "charge": 1, "stable_for_fermi_levels_eV": [0.0, 0.76], "net_spin_μB": 1, "structure": "One Na lies 0.51 Å from an 8-fold site of Ca, with 8 F at 2.20 to 2.59 Å and 1 H at 2.23 Å. One H lies between the sites, with 2 F at 1.12 to 1.13 Å. Those two atoms are 2.23 Å apart. Its largest moments, in μB, are 0.49 on F and 0.49 on F.", "energy_eV": {"HSE06": 318.49}, "of_which_Kumagai_Oba_correction_eV": 0.135, "nearest_atoms": ["Na -0.90 -0.01 -0.66", "H 0.90 0.01 0.66", "F 0.95 1.13 0.74", "F 0.95 -1.11 0.74", "F -1.85 1.43 -2.03", "F -1.85 -1.46 -2.03", "F -1.81 -1.43 0.84", "F -1.81 1.40 0.83", "Ca 2.51 0.01 2.35", "F 0.90 0.95 -1.89", "F 0.90 -0.99 -1.90", "F 3.66 -1.35 0.85", "F 3.66 1.37 0.85", "F 1.01 1.37 3.46", "F 1.01 -1.36 3.46"], "next_state_found": {"method": "HSE06", "higher_by_eV": {"HSE06": 0.1}, "net_spin_μB": 1, "structure": "One Na lies 0.45 Å from an 8-fold site of Ca, with 1 H at 2.16 Å and 8 F at 2.16 to 2.68 Å. One H lies between the sites, with 2 F at 1.11 to 1.13 Å. Those two atoms are 2.16 Å apart. Its largest moments, in μB, are 0.52 on F and 0.46 on F."}}, {"method": "HSE06", "charge": 0, "stable_for_fermi_levels_eV": [0.76, 6.75], "net_spin_μB": 0, "structure": "One Na lies 0.39 Å from an 8-fold site of Ca, with 1 H at 2.19 Å and 8 F at 2.21 to 2.55 Å. One H lies between the sites, with 2 F at 1.12 to 1.13 Å. Those two atoms are 2.19 Å apart.", "energy_eV": {"HSE06": 319.248}, "of_which_Kumagai_Oba_correction_eV": 0, "nearest_atoms": ["Na -0.77 0.00 -0.77", "H 0.77 0.00 0.77", "F 0.84 1.11 0.84", "F 0.84 -1.13 0.84", "F -1.97 -1.42 -1.96", "F -1.97 1.43 -1.96", "Ca 2.41 0.00 2.41", "F 0.87 1.41 -1.87", "F -1.89 1.40 0.87", "F 0.87 -1.41 -1.88", "F -1.88 -1.41 0.88", "F 0.91 -1.36 3.54", "F 3.55 -1.35 0.91", "F 0.90 1.36 3.54", "F 3.54 1.37 0.92"], "next_state_found": {"method": "HSE06", "higher_by_eV": {"HSE06": 0.43}, "net_spin_μB": 0, "structure": "One Na lies 0.47 Å from an 8-fold site of Ca, with 1 H at 2.13 Å and 6 F at 2.21 to 2.35 Å. One H lies between the sites, with 2 F at 1.14 to 1.15 Å. Those two atoms are 2.13 Å apart. Of the host's other atoms, these have drawn apart: F–Ca from 2.35 to 3.24 Å and Ca–F from 2.35 to 3.26 Å."}}, {"method": "HSE06", "charge": -1, "stable_for_fermi_levels_eV": null, "net_spin_μB": 1, "structure": "One H lies between the sites, with 8 F at 2.35 to 2.46 Å, 1 Na at 2.64 Å and 3 Ca at 2.70 Å. One Na lies on an 8-fold site of Ca, with 8 F at 2.42 to 2.47 Å and 1 H at 2.64 Å. Those two atoms are 2.64 Å apart. Its largest moments, in μB, are 0.83 on H.", "energy_eV": {"HSE06": 326.666}, "of_which_Kumagai_Oba_correction_eV": 0.301}, {"method": "HSE06", "charge": -2, "stable_for_fermi_levels_eV": [6.75, 9.45], "net_spin_μB": 0, "structure": "One Na lies on an 8-fold site of Ca, with 8 F at 2.25 to 2.50 Å. One H lies between the sites, with 8 F at 2.47 to 2.54 Å and 4 Ca at 2.52 to 2.62 Å. Those two atoms are 4.79 Å apart.", "energy_eV": {"HSE06": 332.748}, "of_which_Kumagai_Oba_correction_eV": 0.957, "nearest_atoms": ["Na -1.38 -1.39 1.38", "H 1.38 1.39 -1.38", "F -0.08 -0.08 0.08", "F -2.77 -2.77 2.76", "F -2.77 -2.76 -0.04", "F -2.75 0.06 2.75", "F 0.04 -2.77 2.77", "F 2.81 2.81 -2.81", "F 0.06 -2.79 -0.07", "F 2.80 2.79 0.11", "F -0.10 2.79 -2.79", "F 2.79 -0.10 -2.79", "F 0.07 0.07 2.79", "F -2.80 0.08 -0.07", "F -0.09 2.79 0.09", "F 2.80 -0.09 0.09", "F -0.09 -0.09 -2.80", "Ca 1.36 3.91 -1.35", "Ca 3.92 1.36 -1.36", "Ca 1.36 1.36 -3.93", "Ca 1.32 1.31 1.24", "Ca -1.25 1.32 -1.32", "Ca 1.32 -1.24 -1.32"], "next_state_found": {"method": "HSE06", "higher_by_eV": {"HSE06": 0.19}, "net_spin_μB": 0, "structure": "One H lies between the sites, with 5 Ca at 2.42 to 2.56 Å and 7 F at 2.45 to 2.58 Å. One Na lies on an 8-fold site of Ca, with 8 F at 2.41 to 2.53 Å and 1 H at 2.76 Å. Those two atoms are 2.76 Å apart."}}, {"method": "HSE06", "charge": -3, "stable_for_fermi_levels_eV": null, "net_spin_μB": 1, "structure": "One Na lies on an 8-fold site of Ca, with 8 F at 2.29 to 2.57 Å. One H lies between the sites, with 8 F at 2.47 to 2.54 Å and 4 Ca at 2.51 to 2.60 Å. Those two atoms are 4.83 Å apart. No atom near it has a moment of 0.1 μB.", "energy_eV": {"HSE06": 343.253}, "of_which_Kumagai_Oba_correction_eV": 1.982}], "search": {"charges_tried": [-4, -3, -2, -1, 0, 1, 2], "r2SCAN_relaxations_in_the_small_cell": 454, "r2SCAN_relaxations_in_the_main_cell": 43, "HSE06_relaxations": 26}, "host_crystal": {"lattice": "relaxed in r²SCAN", "primitive_cell_Å": ["2.7193 -2.7193 0.0000", "-2.7193 0.0000 -2.7193", "2.7193 2.7193 0.0000"], "atoms_Å": ["Ca 0.0000 0.0000 0.0000", "F 1.3596 -1.3596 -1.3596", "F 1.3596 1.3596 -1.3596"], "static_permittivity_in_r2SCAN_xx_yy_zz": [7.2, 7.2, 7.2], "supercells": {"small": {"atoms": 72, "nearest_image_Å": 10.2}, "main": {"atoms": 120, "nearest_image_Å": 12.8, "matrix": [[-4, -3, -1], [-2, 2, 1], [-2, -3, -4]], "k_point": [0.23, -0.23, 0.25]}, "large": {"atoms": 240, "nearest_image_Å": 16.3}}}, "notes_on_the_results": {"notes_with_values_in_HSE06_unless_they_name_another_method": ["In HSE06 the host traps a hole by itself, 0.40 eV from the band's edge, so a further one that a defect holds no more than 0.05 eV deeper isn't counted."]}, "run_times": ["search of many r²SCAN relaxations, four at a time, in the small cell, 10 runs (72 to 73 atoms): 618 to 1,731 s each on 16 vCPUs (AMD EPYC).", "r²SCAN relaxation, in the main cell, 44 runs: 36 to 219 s each on 8 vCPUs (AMD EPYC, Intel Xeon).", "HSE06 band edges, in the primitive cell (3 atoms): 7 s on 32 vCPUs (AMD EPYC).", "r²SCAN band edges, in the primitive cell, 2 runs (3 atoms): 5 to 17 s each on 32 vCPUs (AMD EPYC).", "HSE06 relaxation, in the main cell, 27 runs: 5 to 21 s each on one H100.", "r²SCAN relaxation, in the large cell, 5 runs: 4 to 12 s each on one H100.", "PBE0 relaxation, in the main cell, 5 runs: 5 to 8 s each on one H100.", "PBE0 band edges, in the primitive cell (3 atoms): 6 s on 32 vCPUs (AMD EPYC)."]}